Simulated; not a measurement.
{"formula": "Na2N2F", "space_group": "R-3m", "property": "band gap", "method": {"name": "HSE06, without phonons or spin–orbit coupling", "program": "dft", "known_error": "In our tests HSE06 left no gap in two magnets that are measured to have one of about 1 eV or more."}, "notes": ["The calculation keeps the crystal's symmetry, so it could miss a gap that needs orbitals or charges to order, or atoms to pair."], "caution": "Some of these results are doubtful; see the notes after them.", "values": {"band_gap_eV": 0.0, "sizes_of_the_largest_moments_within_atomic_spheres_μB": {"N": 0.14}}, "structure": {"cell": {"a": 3.246, "c": 21.121}, "sites": [["Na", "6c", 0, 0, 0.2696], ["N", "6c", 0, 0, 0.4725], ["F", "3a", 0, 0, 0]], "relaxed_in": "r²SCAN", "starting_structure": "a calculated one from the Alexandria database"}, "ground_state": {"method": "r²SCAN", "program": "dft", "energy_above_hull_meV_per_atom": 20, "band_gap_eV": 0.0, "magnetic_order": "ferromagnetic", "kind_of_order_is_decided_in_this_method": false}, "notes_on_the_results": {"notes": ["It isn't counted as a half-metal in HSE06: the minority spin has a gap of 7.47 eV, but the Fermi level lies at or beyond its upper edge.", "HSE06's run for the gap ends with other moments than the ground state's: the net moment per formula unit goes from 0.35 to 1.00 μB.", "The remaining notes are on the crystal's structure and ground state.", "The magnetic order is undecided, since a rougher run with opposed spins, which are slight within the atomic spheres, ended near or below parallel spins and wasn't followed up. DFT often gives a metal weak moments that the real one lacks, so this one's may not be real."]}, "run_times": {"this_property": ["HSE06 single point with band energies (5 atoms, 432 k-points, bands at 5 k-points, spin-polarised): 50 s on 16 vCPUs (Intel Xeon)."]}}